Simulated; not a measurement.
{"formula": "La3RhCu2In3", "space_group": "P-62m", "property": "electric field gradients and quadrupole couplings", "method": {"name": "r²SCAN", "program": "dft", "known_error": "In our tests on 74 crystals, 83 quadrupole couplings of various elements lay typically 10% from the measured ones, and within 25% four times in five, though small ones can be far off."}, "notes": ["The gradients are for atoms at rest. Vzz is the tensor's principal value of largest size. A coupling is the size of eQVzz/h, for the isotope's tabulated quadrupole moment Q (Stone, IAEA, INDC(NDS)-0833, 2021).", "Spin–orbit coupling is left out, which can move the gradients at and beside In. In our tests it moved some heavy elements' by next to nothing, and Bi's in Bi₂Se₃ by over half."], "caution": "Some of these results are doubtful; see the notes after them.", "structure": {"cell": {"a": 7.445, "c": 4.407}, "sites": [["La", "3f", 0.4096, 0, 0], ["Rh", "1a", 0, 0, 0], ["Cu", "2d", "1/3", "2/3", 0.5], ["In", "3g", 0.7579, 0, 0.5]], "relaxed_in": "r²SCAN", "starting_structure": "a calculated one from the Open Quantum Materials Database"}, "values": {"sites": {"La": {"Vzz_1e21_V_per_m2": 9.49, "asymmetry": 0.19, "isotope": "139La", "quadrupole_coupling_size_MHz": 47.3, "highest_NQR_line_MHz": 10.1}, "Rh": {"Vzz_1e21_V_per_m2": -6.13, "asymmetry": 0.0}, "Cu": {"Vzz_1e21_V_per_m2": 5.99, "asymmetry": 0.0, "Vzz_axis": "along c", "isotope": "63Cu", "quadrupole_coupling_size_MHz": 31.9, "highest_NQR_line_MHz": 15.9}, "In": {"Vzz_1e21_V_per_m2": -4.84, "asymmetry": 0.67, "isotope": "115In", "quadrupole_coupling_size_MHz": 90.4, "highest_NQR_line_MHz": 14.5}}}, "ground_state": {"method": "r²SCAN", "program": "dft", "energy_above_hull_meV_per_atom": 42, "magnetic_order": "none"}, "notes_on_the_results": {"notes": ["By Löwdin's projections, Cu's d orbitals hold 9.70 electrons, and dxy + dx²−y² − (dxz + dyz)/2 − dz² is +0.02, with z along the axis of Vzz. These counts move charge from anions to cations, so they compare only between sites with like neighbours, and to about 0.03 electron. A positive imbalance makes Vzz more positive, but uneven p orbitals, which aren't counted, often outweigh it.", "At La, Rh and In, a coarser mesh of k-points may change the gradient by up to a quarter, or by 0.04 × 10²¹ V/m² where it is small."]}, "run_times": {"this_property": ["r²SCAN single point with electric field gradients (9 atoms, 2,299 k-points): 22 s on 16 vCPUs (AMD EPYC).", "r²SCAN single point with electric field gradients (9 atoms, 1,215 k-points): 33 s on 4 vCPUs (AMD EPYC).", "r²SCAN single point (9 atoms, 539 k-points): 51 s on 4 vCPUs (AMD EPYC).", "Together these used 11 vCPU-minutes."]}}